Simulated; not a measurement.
{"fragment": "HBr", "formula": "HBr", "face": "D0₂₃-ZrAl₃(110)", "about": "Part of a network of reactions for the thermal atomic layer deposition of ZrAl3 on itself. The slab was cut from the crystal at rev-vdW-DF2's lattice (a = 4.007, c = 17.296 Å), and is 8.6 Å thick, with its lowest 57% of atoms held and Al outermost. In rev-vdW-DF2 it had the lowest surface energy of 26 endings of 5 low-index faces that aren't polar, each in its smallest cell, at chemical potentials midway between those of the film's equilibria with its two neighbouring solids. In rev-vdW-DF2's tests of this slab with Cl, CO and an adatom, a finer k-mesh than the energies' moved an energy of adsorption by up to 0.03 eV (1.9%), a wider cell (where the site was the same) by 0.01 eV (0.7%), and more held layers by 0.05 eV (3.6%), where the percentages are of those energies' mean size. The film is taken to be this form of the crystal, though it may grow in another, or be amorphous.", "method": "Plane-wave PAW DFT. rev-vdW-DF2 made the structures and vibrations, from starts that learned potentials proposed, and r²SCAN+rVV10, optB88-vdW and RPBE are single points on those structures. optB88-vdW is close kin to rev-vdW-DF2, so their agreement shows little, and RPBE has no dispersion, so it binds large fragments too weakly. A star marks what is adsorbed. Each fragment is alone in its cell on a clean face, where a film that grows is crowded and rough. Energies are electronic, with no zero-point energy unless they say so. The slab is Al66Zr18, with its lowest 48 atoms held, in a cell of 1.47 nm² by 25 Å, with a dipole correction. Its k-mesh is 2×2 shifted for structures and 3×3 shifted for energies, which are extrapolated from a Gaussian smearing of 0.2 eV. Each energy had a search for lower electronic states. rev-vdW-DF2's also tested for a magnet, and the other methods have spin only where it found one. Free molecules and solids were relaxed in rev-vdW-DF2 too, in cells and meshes of their own, and each method has one cutoff for them and the slab. Atoms count as bonded within 1.22 times the sum of their covalent radii plus 0.1 Å, and hollows of different stacking aren't told apart. Wavenumbers are with the slab held still, so by the reduced mass the stretch of a bond to one of its atoms is too low, by up to about half where that atom is much the lighter.", "search": "The learned potential PET-MAD relaxed 32 starts, which were made by docking it at random sites. It then tried 16 changes to the lowest. Another learned potential relaxed 48 more starts. DFT relaxed 5 of the proposed structures.", "known_errors": ["Against 9 binding energies of H, O and small molecules on Ru, Rh and Ir, derived from measurements, the mean absolute error was 0.33 eV (29% of the mean size) in rev-vdW-DF2, 0.49 (43%) in r²SCAN+rVV10, 0.33 (29%) in optB88-vdW and 0.29 (25%) in RPBE. In rev-vdW-DF2, all of them were too strong. RPBE's error is mostly that of NH₃ and two alkanes, which it binds too weakly or not at all. In rev-vdW-DF2, 7 differences between them of over 0.2 eV (0.61 on average) were 25% off, and 100% had the right sign. So rev-vdW-DF2 missed our pass mark (0.2 eV and 25%, with differences under 50% off and 85% right in sign). Trends between faces are barely tested. No measured case had a halogen, a precursor or a large ligand, or was on Mo or a compound.", "A random 75 early fragments were searched again, about three times as hard and from another seed. In rev-vdW-DF2 that found a state over 0.1 eV lower (3% of a mean formation energy) in 6 of them, by at most 0.8 eV. The larger ones among them had had about 50 to 65 starts on PET-MAD, where later ones have 112."], "first_starts_that_became_something_else_on_PET-MAD": {"Br* + H*": 16}, "adsorption_energy_eV": {"reaction": "HBr(g) → HBr*", "rev-vdW-DF2": -0.31, "r²SCAN+rVV10": -0.28, "optB88-vdW": -0.33, "RPBE": 0.0, "range": "0.33 eV, 143% of their mean size (0.05 eV without RPBE)", "signs": "too near zero to tell"}, "desorption": {"about": "Whole, by detailed balance with an ideal gas, assuming that every collision sticks with no barrier, on 15 sites a nm². It may react sooner. The adsorbate's atoms vibrate harmonically on a rigid slab, with imaginary modes and those under 50 cm⁻¹ raised to that, which understates the entropy of what is loosely bound.", "°C": [200, 300, 400], "rev-vdW-DF2_zero_point_change_on_adsorbing_eV": 0.0, "free_energy_of_adsorption_at_10_Pa_eV": {"rev-vdW-DF2": [0.69, 0.89, 1.09], "r²SCAN+rVV10": [0.71, 0.91, 1.11], "optB88-vdW": [0.66, 0.87, 1.07]}, "log10_rate_constant_per_s": {"rev-vdW-DF2": [11.3, 11.7, 12.0], "r²SCAN+rVV10": [11.5, 11.9, 12.2], "optB88-vdW": [11.0, 11.5, 11.9], "range": [0.5, 0.4, 0.3]}, "unbound_at_this_structure_or_too_weakly_bound_for_a_rate_in": ["RPBE"]}, "in_rev-vdW-DF2": {"bonded": "no bond to the slab", "bonds_to_the_slab_Å": "none, and the nearest contact is 2.63 Å", "own_bonds_Å": {"Br1–H2": 1.49}, "bader_charge_e": -0.15, "bader_charges_e": {"Br1": -0.25, "H2": 0.1}, "work_function_eV": {"clean": 4.21, "with_it": 4.36}, "largest_move_of_a_slab_atom_Å": 0.02, "wavenumbers_cm-1": "15 20 37 264 323 1837", "structure_Å": "Br1 0.00 0.00 2.73; H2 -0.45 0.77 1.54"}, "run_times": ["a search for a fragment's poses with the learned potential PET-MAD (86 atoms): 101 s on 16 vCPUs (AMD EPYC).", "relaxations with a learned potential, and not DFT (86 atoms): 7 s on one shared H100.", "rev-vdW-DF2 relaxation of a slab, 6 runs (84 to 86 atoms): 34 to 217 s each on 16 vCPUs (AMD EPYC, Intel Xeon).", "rev-vdW-DF2 single point on a slab, with a search for lower electronic states, 3 runs (84 to 86 atoms): 63 to 272 s each on 16 vCPUs (AMD EPYC, Intel Xeon).", "r²SCAN+rVV10 single point on a slab, with a search for lower electronic states, 2 runs (84 to 86 atoms): 99 to 242 s each on 16 vCPUs (AMD EPYC, Intel Xeon).", "optB88-vdW single point on a slab, with a search for lower electronic states, 2 runs (84 to 86 atoms): 44 to 56 s each on 16 vCPUs (AMD EPYC).", "RPBE single point on a slab, with a search for lower electronic states, 2 runs (84 to 86 atoms): 29 to 31 s each on 16 vCPUs (AMD EPYC).", "rev-vdW-DF2 force constants of an adsorbate by finite differences in the DFT code (86 atoms): 120 s on 16 vCPUs (AMD EPYC)."]}